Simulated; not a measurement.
{"formula": "Sr3YRhO6", "space_group": "R-3c", "property": "large polarons", "method": {"name": "r²SCAN, by Fröhlich's model and Feynman's solution of it, from the band masses, the Born charges and the vibrations at Γ", "program": "dft", "known_error": "In our tests on six simple semiconductors and halides, the electrons' coupling lay within 20% of the value that follows from measurements in five (listed by Devreese, arXiv:cond-mat/0004497) and was half of it in CuCl (whose measured phonon we took from memory), and holes, edges of d or f bands and compounds of Pb, Bi or Po weren't tested."}, "notes": ["Masses are in electron masses, at the polar phonons' energy from each band edge, and α is the Fröhlich coupling. The model leaves out short-range forces, which can trap a carrier whatever its α.", "Here k is in the reciprocal vectors of the cell that is given.", "The remaining notes are on the crystal's structure and ground state.", "In our tests on compounds of Rh, Ir, Pd, Pt or Au with oxygen or a halogen, the gap in r²SCAN was typically 30 to 50% narrower than HSE06's, which may itself be too wide."], "structure": {"cell": {"a": 9.775, "c": 11.335}, "sites": [["Sr", "18e", 0.3696, 0, 0.25], ["Y", "6a", 0, 0, 0.25], ["Rh", "6b", 0, 0, 0], ["O", "36f", 0.0226, 0.179, 0.3877]], "relaxed_in": "r²SCAN", "starting_structure": "a calculated one from the Materials Project"}, "values": {"electron_frohlich_coupling": 5.54, "electron_polaron_binding_meV": null, "electron_polaron_mass_m_e": null, "hole_frohlich_coupling": null, "hole_polaron_binding_meV": null, "hole_polaron_mass_m_e": null, "mean_longitudinal_polar_phonon_meV": 53}, "ground_state": {"method": "r²SCAN", "program": "dft", "energy_above_hull_meV_per_atom": 0, "magnetic_order": "none"}, "notes_on_the_results": {"notes": ["ε∞ is 4.43 and ε₀ is 13.4, and 1/ε∞ − 1/ε₀, as a mean over directions, is 0.152. The longitudinal polar modes that screen most lie between 28 and 74 meV.", "Electrons, at a point near k = (0.48, 0.05, 0.25): the conductivity mass is 4.7, and α uses ⟨√m⟩² = 5.0. Summed over the polar modes, α is 5.54, and with a mean phonon of 53 meV the length √(ħ/2mω) is 3.8 Å. The polaron is bound by 324 meV, and its mass is 36. With the band's anisotropy, the coupling adds to the polaron's mass, to first order, as α = 6.90 would in a round band. By direction and band, the masses run from about 2.3 to 16 or more, so one mass stands for them only roughly. The polaron's binding and mass count as no value, since so strongly coupled a carrier may well trap itself and hop, which a large polaron's model doesn't describe.", "Holes, at the zone-boundary point k = (0.5, 0.5, 0): the conductivity mass is 5.4, and α uses ⟨√m⟩² = 4.7. Summed over the polar modes, α is 5.34, and with a mean phonon of 53 meV the length √(ħ/2mω) is 3.9 Å. The polaron is bound by 308 meV, and its mass is 32. With the band's anisotropy, the coupling adds to the polaron's mass, to first order, as α = 6.27 would in a round band. By direction and band, the masses run from about 2.9 to 14 or more, so one mass stands for them only roughly. The polaron's mass is unsure, since at so strong a coupling it rises steeply with any error in α, and the carrier may trap itself. None of these numbers for the holes counts as a value, since in r²SCAN another valley at Γ, or a flat stretch of the band, lies within 0.05 eV of their edge, and the model leaves that out.", "Each band within 0.12 eV of an edge is calculated out to 0.4 Å⁻¹ from it, and interpolated smoothly between the calculated directions. The conductivity mass is from the carriers' mean squared speed in those bands, by Boltzmann's weights. Their kT is set to two fifths of the phonons' energy, so that a parabolic band's current would be carried at that energy.", "For the coupling and the range of masses, a band is taken as a parabola in each direction, which understates α and the polaron's mass where it flattens further out. Where it doesn't reach the phonons' energy, the parabola is fitted where it comes nearest to that, and is rough. In the coupling, a split-off band counts by its Boltzmann factor at 300 K, or is left out if it's over 0.04 eV away and flat in some direction. A polaron's mass is the conductivity mass times the factor that Feynman's whole solution gives for the ellipsoid that best fits its band."]}, "run_times": {"this_property": ["r²SCAN DFPT Γ-point phonons, permittivity and Born charges with their ground state (22 atoms, 54 k-points, 54-point k-mesh for the density and further k-points of its own for the field's response): 47 s on 16 vCPUs (AMD EPYC).", "r²SCAN single point with band energies, 2 runs (22 atoms, 32 k-points): 20 s (bands at 105 k-points) and 35 s (bands at 393 k-points) on 16 vCPUs (AMD EPYC).", "r²SCAN single point with band energies, 3 runs (22 atoms, 32 k-points): from 7 s (bands at 1 k-point) to 7 s (bands at 3 k-points) on 4 vCPUs (AMD EPYC), summing to 21 s.", "Together these used 29 vCPU-minutes."]}}